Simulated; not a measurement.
{"formula": "MoSb4O12", "space_group": "I4/mmm", "property": "dielectric response", "method": {"name": "r²SCAN+U (U = 2.7 eV on Mo) finite displacements for the vibrations and the Born charges, by forces and Berry phases, and HSE06 perturbation theory for the electronic permittivity, at 0 K, in its magnetic order and averaged over that order's domains", "program": "dft", "known_error": "In our tests of this method on magnetic insulators in which HSE06 gave a value, most of them with a U, the electronic permittivity was typically 5% from the measured one (12 crystals, whose mean errors reached 10%), and the static one typically 7% (15, many measured at room temperature, whose mean errors reached 21%), but no tested crystal had a moment on a 4d or 5d metal."}, "notes": ["Perturbation theory here doesn't take r²SCAN with spin, so the electronic permittivity is HSE06's, on the same structure.", "The indices and the reflectance, at normal incidence, hold well below the gap and above the vibrations, and the polarisability is by Clausius and Mossotti's relation. A single permittivity is a mean over directions, and the single index and the reflectance follow from the mean electronic permittivity. The principal indices are listed lowest first, and the birefringence is their spread.", "Tensors have x along a and y in the plane of a and b, and a Born tensor is that of the atom at its site's listed position, with a row for each direction of the field. An element's sites are numbered in the structure's order.", "The listed frequencies are harmonic, at Γ and transverse, with each degenerate set given once. Stability away from Γ wasn't calculated.", "The values leave out spin–orbit coupling.", "The remaining notes are on the crystal's structure and ground state.", "The gap in r²SCAN+U may be too narrow, but a U on Mo or W can also open a gap in a crystal that is really a metal.", "r²SCAN+U can choose the wrong magnetic order, or give one to a crystal that really has none."], "structure": {"cell": {"a": 7.67, "c": 7.271}, "sites": [["Mo", "2a", 0, 0, 0], ["Sb", "8f", 0.25, 0.25, 0.25], ["O", "8h", 0.3087, 0.3087, 0], ["O", "16n", 0, 0.232, 0.1749]], "relaxed_in": "r²SCAN+U (U = 2.7 eV on Mo)", "starting_structure": "a calculated one from the Alexandria database"}, "values": {"static_permittivity": 12.0, "electronic_permittivity": 4.2, "ionic_permittivity": 7.82, "refractive_index": 2.05, "principal_refractive_indices": [2.004, 2.004, 2.135], "birefringence": 0.131, "reflectance_below_the_gap": 0.118, "electronic_polarisability_Å3_per_formula_unit": 26.3, "static_permittivity_tensor": [[11.5, 0, 0], [0, 11.5, 0], [0, 0, 13.0]], "electronic_permittivity_tensor": [[4.02, 0, 0], [0, 4.02, 0], [0, 0, 4.56]], "born_charges_e": [{"site": "Mo", "mean": 4.54, "tensor": [[4.08, 0, 0], [0, 4.08, 0], [0, 0, 5.45]]}, {"site": "Sb", "mean": 5.08, "tensor": [[4.9, 1.26, 1.31], [1.26, 4.9, 1.31], [0.17, 0.17, 5.45]]}, {"site": "O1", "mean": -1.91, "tensor": [[-1.28, -0.26, 0], [-0.26, -1.28, 0], [0, 0, -3.18]]}, {"site": "O2", "mean": -2.15, "tensor": [[-2.83, 0, 0], [0, -1.81, -0.74], [0, -0.84, -1.81]]}], "infrared_active_frequencies_cm-1": [136, 170, 223, 244, 292, 319, 352, 378, 399, 451, 485, 728, 801], "permittivity_that_each_adds": [0.32, 0.31, 0.3, 0.43, 2.28, 1.09, 0.95, 0.96, 0.18, 0.16, 0.07, 0.48, 0.28], "other_optical_frequencies_cm-1": [116, 116, 151, 184, 192, 194, 287, 287, 305, 357, 378, 402, 404, 467, 483, 569, 609, 628, 631, 761, 792, 816, 833], "highest_polar_longitudinal_frequency_cm-1": 896}, "ground_state": {"method": "r²SCAN+U", "program": "dft", "energy_above_hull_meV_per_atom": 72, "magnetic_order": "antiferromagnetic"}, "notes_on_the_results": {"notes": ["Of the 7.82 that the ions add to the mean permittivity, 2.28 comes from the vibration at 292 cm⁻¹ (kinetic energy 56% O and 41% Sb), 1.09 from that at 319 cm⁻¹ (47% O, 34% Sb and 19% Mo) and 0.96 from that at 378 cm⁻¹ (41% O, 37% Sb and 22% Mo). The lowest vibration that adds 0.1 or more is at 136 cm⁻¹ (56% Mo and 41% Sb), and adds 0.32. The polar vibrations' mean frequency, weighted by what each adds and taken over inverse squares, is 284 cm⁻¹.", "The lowest optical vibration's kinetic energy is 92% Sb, and the highest one's 100% O.", "The structure's symmetry forbids piezoelectricity.", "For comparison, the crystal was relaxed again and calculated wholly in PBEsol, with a U of 4.38 eV on Mo. Its volume there is 0.9% larger. Its gap on the k-mesh is then 1.56 eV. That gives a mean electronic permittivity of 5.00 and a static one of 12.9, with the lowest vibration at 107 cm⁻¹. That relaxation, and any run in PBEsol with phonons or Berry phases, count in this record's times, but not in its values."]}, "run_times": {"this_property": ["r²SCAN+U finite-difference Γ-point phonons with their ground state (34 atoms, 32 k-points, spin-polarised): 7.5 min on 16 vCPUs (AMD EPYC).", "r²SCAN+U single point with Berry-phase polarisation, 29 runs (34 atoms, 75 k-points, spin-polarised): 22 s to 3.4 min each on 16 vCPUs, summing to 45 min.", "HSE06 single point (34 atoms, 16 k-points, spin-polarised): 4.3 min on 16 vCPUs (AMD EPYC).", "HSE06 DFPT permittivity and Born charges with their ground state (34 atoms, 16 k-points, further k-points of its own for the field's response, spin-polarised): 14 min on 32 vCPUs (Intel Xeon).", "PBEsol+U single point, 3 runs (34 atoms, spin-polarised): from 8 s (30 k-points) to 30 s (96 k-points) on 16 vCPUs (Intel Xeon), summing to 49 s.", "PBEsol+U search for the lowest filling of the orbitals (34 atoms, 9 k-points, spin-polarised, light settings): 25 s on 4 vCPUs (Intel Xeon).", "PBEsol+U relaxation (34 atoms, 30 k-points, spin-polarised, 6 steps): 42 s on 16 vCPUs (Intel Xeon).", "PBEsol+U single point with band energies, 3 runs (34 atoms, 96 k-points, spin-polarised): from 36 s (bands at 15 k-points) to 62 s (bands at 43 k-points) on 16 vCPUs (Intel Xeon), summing to 2.3 min.", "PBEsol+U DFPT Γ-point phonons, permittivity and Born charges with their ground state (34 atoms, 32 k-points, further k-points of its own for the field's response, spin-polarised): 4.3 min on 16 vCPUs (Intel Xeon).", "Together these used 25 vCPU-hours."]}}